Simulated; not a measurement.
{"formula": "Ba2FeInO5", "space_group": "Imma", "property": "band gap and magnetic moments under pressure", "method": {"name": "r²SCAN+U (U = 2.5 eV on Fe), from cells of slightly less and more volume with the shape and atoms relaxed, at 0 K", "program": "dft", "known_error": "In our tests of r²SCAN on nine mostly stiff crystals without moments, the gap's dE/d ln V was on average 1.0 eV from the measured one and its dE/dP 7 meV per GPa, though a soft crystal's error per GPa can be many times that, and those tests say nothing of a magnet's slopes."}, "notes": ["The remaining notes are on the crystal's structure and ground state.", "In our tests on oxides, the gap in r²SCAN with a U missed measured ones by 0.5 eV on average, and was about as often too wide as too narrow.", "r²SCAN+U can choose the wrong magnetic order, or give one to a crystal that really has none."], "caution": "Some of these results are doubtful; see the notes after them.", "values": {"gap_slope_with_pressure_meV_per_GPa": null, "gap_slope_with_log_volume_eV": null, "least_direct_gap_slope_with_log_volume_eV": null, "log_moment_slope_with_log_volume": 0.06, "hydrostatic_bulk_modulus_GPa": 107}, "structure": {"cell": {"a": 5.956, "b": 15.681, "c": 6.125}, "sites": [["Ba", "8h", 0, 0.1183, 0.5043], ["Fe", "4e", 0, 0.25, 0.0613], ["In", "4a", 0, 0, 0], ["O", "4c", 0.25, 0.25, 0.25], ["O", "8g", 0.25, 0.0124, 0.25], ["O", "8h", 0, 0.1436, 0.9293]], "relaxed_in": "r²SCAN+U (U = 2.5 eV on Fe)", "starting_structure": "a guess, made by putting other elements into another crystal's structure, and relaxing or resizing it with learned potentials"}, "ground_state": {"method": "r²SCAN+U", "program": "dft", "energy_above_hull_meV_per_atom": 0, "band_gap_eV": 2.32, "magnetic_order": "antiferromagnetic"}, "notes_on_the_results": {"notes": ["With 2% less and more volume (steps of 0.02 in ln V), and the shape and atoms relaxed, in the same magnetic order, the pressure changes by +2.24 and −2.05 GPa, which is a bulk modulus of 107 GPa. Each 1% of volume changes a by 0.33%, b by 0.42% and c by 0.25%.", "The r²SCAN+U gap changes by +35 meV when squeezed and by −43 meV when stretched. Those make no single slope. The squeezed side alone gives a dE/d ln V of −1.75 eV and the stretched side −2.15, and neither counts as a result.", "The least direct gap changes by +35 meV when squeezed and by −43 meV when stretched. Those make no single slope. The squeezed side alone gives a dE/d ln V of −1.75 eV and the stretched side −2.15, and neither counts as a result.", "The integral of the spin density's size, which is 0.52 μB per atom, changes by −0.12% when squeezed and by +0.11% when stretched, so d ln m/d ln V is 0.06.", "The remaining notes are on the crystal's structure and ground state.", "The crystal's relaxation began in space group Ima2 with 18 atoms in the primitive cell, and ended within 0.03 Å of the higher symmetry of space group Imma."]}, "run_times": {"this_property": ["r²SCAN+U relaxation in a fixed cell, 6 runs (36 atoms, 72 k-points, spin-polarised): from 33 s (1 step) to 63 s (5 steps) on 16 vCPUs (AMD EPYC), summing to 5.0 min.", "r²SCAN+U single point with band energies, 3 runs (36 atoms, 72 k-points, bands at 26 k-points, spin-polarised): 40 to 62 s each on 16 vCPUs (AMD EPYC), summing to 2.5 min.", "Together these used 2.0 vCPU-hours."]}}